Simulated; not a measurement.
{"subject": "3C-SiC with Ti on 1.56% of the Si sites (7.6×10²⁰ cm⁻³)", "series": ["Dopants on 1.56% of the Si sites of 3C-SiC (7.6×10²⁰ cm⁻³)", "Ti on Si in 3C-SiC"], "host": {"name": "3C-SiC", "space_group": "F-43m", "conventional_vectors_ang": {"a": [4.357, 0.0, 0.0], "b": [0.0, 0.0, 4.357], "c": [0.0, -4.357, 0.0]}, "about": "Its lattice was relaxed beforehand in our DFT code, with r²SCAN.", "conduction_edge_at": "X", "valence_edge_at": "Γ"}, "cell": {"about": "One neutral dopant in a periodic cell with the undoped lattice, so the dopants form an ordered array, all of them substitutional, with no pairs, clusters or compensating defects. It doesn't show whether so much can be dissolved, or how much of it would be active in a real sample. In particular, one neutral dopant can't form a negative DX centre by taking another's electron.", "formula": "Si63C64Ti", "nearest_dopants_apart_ang": 12.3, "vectors_ang": [[0.0, 8.713, 8.713], [8.713, 0.0, 8.713], [8.713, 8.713, 0.0]]}, "structure": {"method": "r²SCAN in VASP 6.6.1 (our patched build), on a k-mesh of 3×3×3, through Γ, with our own optimiser. PBEsol first relaxed 6 starts with no symmetry in a cell of 64 atoms: the dopant on its site, with its neighbours moved out or in, with a bond broken in either of two ways, and shaken. r²SCAN then relaxed the lowest few there, each with the symmetry that it nearly had, and the best once more with no symmetry and a bond stretched. The lowest, and up to three others that might be lower at this concentration, were then relaxed in this cell. A form with less symmetry is taken only if it's lower by about 0.03 eV. In r²SCAN, a dopant whose valence differs from the replaced atom's began with a moment, and unless one is given lost it, or was lower without it. A hybrid's own relaxation, which wasn't run, might trap a carrier that this leaves free.", "site": "Si site, beside 4 C", "point_group": "-43m", "keeps_the_site's_symmetry": true, "dopant's_move_ang": 0.0, "bonds_ang": ["C 1.999", "C 1.999", "C 1.999", "C 1.999"], "the_replaced_atom's_bonds_ang": ["C 1.887", "C 1.887", "C 1.887", "C 1.887"], "atoms_near_the_dopant_ang": ["Ti 0.000 0.000 0.000", "C 1.154 -1.154 -1.154", "C 1.154 1.154 1.154", "C -1.154 -1.154 1.154", "C -1.154 1.154 -1.154", "Si 2.192 2.192 0.001", "Si -2.192 -2.192 0.001", "Si 2.192 0.001 2.192", "Si -0.001 -2.192 2.192", "Si -2.192 0.001 -2.192", "Si -0.001 2.192 -2.192", "Si 0.001 2.192 2.192", "Si -2.192 -0.001 2.192", "Si -2.192 2.192 -0.001", "Si 0.001 -2.192 -2.192", "Si 2.192 -0.001 -2.192", "Si 2.192 -2.192 -0.001", "C 3.269 1.090 -1.090", "C -1.090 -3.269 -1.090", "C 3.269 -1.090 1.090", "C 1.090 -3.269 1.090", "C -1.090 -1.090 -3.269", "C 1.090 1.090 -3.269", "C 1.090 -1.090 3.269", "C 1.090 3.269 -1.090", "C -3.269 -1.090 -1.090", "C -1.090 1.090 3.269", "C -1.090 3.269 1.090", "C -3.269 1.090 1.090"]}, "lattice_strain": {"method": "r²SCAN in VASP 6.6.1 (our patched build): the doped cell's stress, less the undoped cell's and corrected for the plane waves' cutoff and the forces left on its atoms, over the host's stiffness. This is the strain that would free the cell, to first order, averaged over the dopant's orientations. It includes the free carriers' own effect. The bands below are at the undoped lattice, and the gap's further change is the undoped host's under this strain, in r²SCAN.", "known_error": "Against measured lattices, for 17 dopants in Si, Ge, diamond, GaAs, GaSb and two oxides, the median error in the strain over the dopants' density was 0.25 Å³, or 9%, with every sign right, which passed our check. In those oxides, Nb's in SrTiO₃ was 1% too large, and Sn's in In₂O₃ 37% too small. It has no layered host.", "mean_linear_strain_percent": 0.137, "linear_strain_over_the_dopants'_density_ang3": 1.82, "gap's_further_change_eV": 0.003}, "bands": {"method": "Each method is a self-consistent run in VASP 6.6.1 (our patched build) on the structure above, with a Gaussian smearing of 0.08 eV and no spin–orbit coupling. Our own script unfolds its orbitals by projecting them on the host's Bloch states. A doped cell's band edge is where most of the weight of the host's edge state has gone, so the dopant's own states may lie in the gap beyond it. Where the dopant splits degenerate states, an edge or valley is the mean of those that fold onto one k-point of the cell. Changes are from the same cell with no dopant, and an edge's own shift is against the mean potential at the cores of the host's atoms beyond the dopant's neighbours. A share on an atom is that of the weight within all the atoms' spheres. Carriers count as free where over half of their orbital (or 35%, if that gives a whole number of them) lies on the host's few states nearest the edge, or nearly all on its nearest dozen, and the edge itself holds some. Two filled orbitals that share one such state evenly count as one. The plane waves reach 430 eV, with the PAW files C_GW, Si_GW and Ti_sv. Levels are from the doped cell's valence edge, and their ranges are over the k-points that were run. The dopant's own are the states with over a quarter of their weight on it, within the energies that were looked at.", "known_error": "For 11 isovalent dopants in tetrahedral hosts and In₂O₃, HSE06's change of gap, with the lattice free, always had the measured sign, and a median error of 0.02 eV, or 18% (15 to 34% in the meta-GGAs). It missed our check on the differences between one host's dopants. In our tests on F in ZnO and Al in Si, a cutoff of 620 eV with finer grids moved the meta-GGAs' change of gap, Fermi level and mass by at most 1%. For Al in 54 atoms of Si, a finer k-mesh moved HSE06's by 3%, 1% and under 1%. The array's shape matters. For 147 dopants in two shapes of cell, scaled to one concentration, r²SCAN's change of gap differed by a median of 0.012 eV (28% of it), and for one in ten by over 0.04 eV, or more than its own size.", "HSE06, a screened hybrid": {"k_mesh": "2×2×2, through Γ", "spin": "It was run without spin.", "outcome": "It gives no free carriers.", "undoped_gap_eV": 2.223, "gap_change_eV": 0.046, "conduction_edge": {"shift_eV": 0.0, "weight_kept_percent": 96}, "valence_edge": {"shift_eV": -0.046, "weight_kept_percent": 98, "on_the_dopant_percent": 0.9}, "gap_between_the_cell's_filled_and_empty_bands_at_the_k_points_run_eV": 2.27, "conduction_band_at_the_level_that_one_electron_for_each_dopant_would_reach": {"slope_over_the_undoped_band's": 0.95, "at_each_pair_of_k_points": [0.96, 0.94], "with_only_the_seven_nearest_put_down_to_the_array": 0.94, "with_the_array's_own_slowing": 0.94, "weight_kept_percent": 94, "on_the_dopant_percent": 6.8, "mostly_in_its_shell": "d", "on_the_replaced_atom_when_undoped_percent": 1.1}, "dopant's_own_levels": [{"shell": "d", "lies": "in the conduction band", "mean_eV": 3.94, "filled_percent": 0, "on_the_dopant_percent": 61}, {"shell": "d", "lies": "in the conduction band", "filled_percent": 0, "on_the_dopant_percent": 29}], "energies_looked_at_eV": [-1.2, 5.8]}, "r²SCAN, a meta-GGA": {"k_mesh": "6×6×6, through Γ", "spin": "It was run without spin.", "outcome": "It gives no free carriers.", "undoped_gap_eV": 1.72, "gap_change_eV": 0.051, "conduction_edge": {"shift_eV": 0.006, "weight_kept_percent": 95, "on_the_dopant_percent": 3.5}, "valence_edge": {"shift_eV": -0.045, "weight_kept_percent": 98, "on_the_dopant_percent": 1.0}, "gap_between_the_cell's_filled_and_empty_bands_at_the_k_points_run_eV": 1.771, "conduction_band_at_the_level_that_one_electron_for_each_dopant_would_reach": {"slope_over_the_undoped_band's": 0.94, "at_each_pair_of_k_points": [0.95, 0.93], "with_only_the_seven_nearest_put_down_to_the_array": 0.93, "with_the_array's_own_slowing": 0.93, "weight_kept_percent": 93, "on_the_dopant_percent": 7.2, "mostly_in_its_shell": "d", "on_the_replaced_atom_when_undoped_percent": 1.1}, "dopant's_own_levels": [{"shell": "d", "lies": "in the conduction band", "mean_eV": 3.09, "range_eV": [2.55, 4.3], "filled_percent": 0, "on_the_dopant_percent": 53}], "energies_looked_at_eV": [-1.2, 5.3]}, "TASK, a meta-GGA made for band gaps": {"k_mesh": "6×6×6, through Γ", "spin": "It was run without spin.", "outcome": "It gives no free carriers.", "undoped_gap_eV": 1.99, "gap_change_eV": 0.05, "conduction_edge": {"shift_eV": 0.003, "weight_kept_percent": 95, "on_the_dopant_percent": 3.7}, "valence_edge": {"shift_eV": -0.047, "weight_kept_percent": 98, "on_the_dopant_percent": 0.9}, "gap_between_the_cell's_filled_and_empty_bands_at_the_k_points_run_eV": 2.04, "conduction_band_at_the_level_that_one_electron_for_each_dopant_would_reach": {"slope_over_the_undoped_band's": 0.94, "at_each_pair_of_k_points": [0.94, 0.93], "with_only_the_seven_nearest_put_down_to_the_array": 0.93, "with_the_array's_own_slowing": 0.93, "weight_kept_percent": 93, "on_the_dopant_percent": 7.9, "mostly_in_its_shell": "d", "on_the_replaced_atom_when_undoped_percent": 1.1}, "dopant's_own_levels": [{"shell": "d", "lies": "in the conduction band", "mean_eV": 3.44, "range_eV": [2.88, 4.74], "filled_percent": 0, "on_the_dopant_percent": 55}], "energies_looked_at_eV": [-1.2, 5.5]}, "LAK, a meta-GGA made for gaps and bonding": {"k_mesh": "6×6×6, through Γ", "spin": "It was run without spin.", "outcome": "It gives no free carriers.", "undoped_gap_eV": 2.134, "gap_change_eV": 0.035, "conduction_edge": {"shift_eV": -0.01, "weight_kept_percent": 95, "on_the_dopant_percent": 4.6}, "valence_edge": {"shift_eV": -0.045, "weight_kept_percent": 98, "on_the_dopant_percent": 1.0}, "gap_between_the_cell's_filled_and_empty_bands_at_the_k_points_run_eV": 2.169, "conduction_band_at_the_level_that_one_electron_for_each_dopant_would_reach": {"slope_over_the_undoped_band's": 0.93, "at_each_pair_of_k_points": [0.94, 0.92], "with_only_the_seven_nearest_put_down_to_the_array": 0.92, "with_the_array's_own_slowing": 0.92, "weight_kept_percent": 92, "on_the_dopant_percent": 9.5, "mostly_in_its_shell": "d", "on_the_replaced_atom_when_undoped_percent": 1.2}, "dopant's_own_levels": [{"shell": "d", "lies": "in the conduction band", "mean_eV": 3.37, "range_eV": [2.84, 4.51], "filled_percent": 0, "on_the_dopant_percent": 55}], "energies_looked_at_eV": [-1.2, 5.7]}}, "run_times": ["PBEsol relaxation of a doped cell in VASP, 6 runs (64 atoms): 158 to 294 s each on 8 vCPUs (AMD EPYC, Intel Xeon).", "r²SCAN relaxation of a doped cell in VASP (64 atoms): 315 s on 8 vCPUs (AMD EPYC).", "r²SCAN relaxation of a doped cell in VASP, 2 runs (64 to 128 atoms): 817 to 1,074 s each on 16 vCPUs (AMD EPYC).", "r²SCAN stress of the doped cell in VASP (128 atoms): 1,730 s on 32 vCPUs (AMD EPYC).", "r²SCAN stress of the undoped cell in VASP (128 atoms): 2,043 s on 32 vCPUs (AMD EPYC).", "r²SCAN bands of the doped cell in VASP (128 atoms): 1,272 s on 32 vCPUs (Intel Xeon).", "r²SCAN bands of the undoped cell in VASP (128 atoms): 994 s on 32 vCPUs (Intel Xeon).", "TASK bands of the doped cell in VASP (128 atoms): 1,610 s on 32 vCPUs (AMD EPYC).", "TASK bands of the undoped cell in VASP (128 atoms): 1,494 s on 32 vCPUs (AMD EPYC).", "LAK bands of the doped cell in VASP (128 atoms): 1,166 s on 32 vCPUs (Intel Xeon).", "LAK bands of the undoped cell in VASP (128 atoms): 1,757 s on 32 vCPUs (AMD EPYC).", "HSE06 bands of the doped cell in VASP (128 atoms): 9,386 s on 32 vCPUs (AMD EPYC).", "HSE06 bands of the undoped cell in VASP (128 atoms): 10,121 s on 32 vCPUs (AMD EPYC)."]}